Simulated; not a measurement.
{"formula": "Na3LiU3S8", "space_group": "R-3m", "property": "band gap", "method": {"name": "HSE06, without phonons or spin–orbit coupling", "program": "dft", "known_error": "We have no test on such magnets, and in our tests on four magnetic dioxides of actinides HSE06 missed the measured gap by 0.3 eV on average."}, "notes": ["The least direct gap is taken within one spin.", "HSE06's band edges were sought on its k-mesh, at points where the ground state's bands lie at or near their edges, and where its own levels pointed to a narrower gap. So a place that symmetry doesn't fix is usually taken from those bands, and is only rough.", "Spin–orbit coupling, which is left out, splits a partly filled f shell, and may change this gap markedly.", "Coordinates of k are in the reciprocal axes of the conventional cell.", "The remaining notes are on the crystal's structure and ground state.", "A partly filled 5f shell has several states in r²SCAN, and a calculation can end in one that is up to 0.1 eV per atom above the lowest, with another gap and another ranking of the magnetic orders.", "The ground state's moments on uranium are the spins alone, without the orbital moments that spin–orbit coupling brings. The real moments on uranium, and their order, may be quite different, or they may vanish.", "r²SCAN puts the filled 5f levels of uranium too high and the empty ones too low, so the real gap may be much wider than r²SCAN's.", "r²SCAN can choose the wrong magnetic order, or give one to a crystal that really has none."], "caution": "The crystal's structure or ground state is in some doubt; see the notes after the results.", "values": {"band_gap_eV": 2.28, "gap_type": "indirect", "valence_top_at": "zone-boundary point k = (0, 0, 1.5)", "conduction_bottom_at": "near k = (0.33, 0, 0.33)", "least_direct_gap_eV": 2.36, "least_direct_gap_at": "Γ", "band_gap_with_spin_orbit_eV": null}, "structure": {"cell": {"a": 7.963, "c": 19.679}, "sites": [["Na", "9d", 0.5, 0, 0.5], ["Li", "3a", 0, 0, 0], ["U", "9e", 0.5, 0, 0], ["S", "6c", 0, 0, 0.2549], ["S", "18h", 0.1624, 0.8376, 0.5939]], "relaxed_in": "r²SCAN", "starting_structure": "a calculated one from the Alexandria database"}, "ground_state": {"method": "r²SCAN", "program": "dft", "energy_above_hull_meV_per_atom": 44, "band_gap_eV": 0.53, "band_gap_with_spin_orbit_eV": 0.42, "magnetic_order": "ferromagnetic", "kind_of_order_is_decided_in_this_method": false}, "notes_on_the_results": {"notes": ["Both edges belong to the majority spin.", "HSE06 with spin–orbit coupling isn't set up here for magnets. The change that the coupling makes in r²SCAN would leave a gap of 2.18 eV, but what it does to this partly filled shell there needn't hold in HSE06.", "The remaining notes are on the crystal's structure and ground state.", "The magnetic order is undecided, since the lowest states are too close to rank with confidence."]}, "run_times": {"this_property": ["HSE06 single point with band energies, 2 runs (15 atoms, 3×3×3 k-mesh, bands at 5 k-points, spin-polarised): 4.8 to 32 min each on 16 vCPUs (Intel Xeon).", "PBEsol+U single point, 2 runs (15 atoms, 2×2×2 k-mesh, spin-polarised): 22 to 72 s each on 4 vCPUs (Intel Xeon).", "PBEsol+U search for the lowest filling of the orbitals (15 atoms, 2×2×2 k-mesh, spin-polarised, light settings): 6.0 min on 4 vCPUs (Intel Xeon).", "Together these used 10 vCPU-hours."]}}